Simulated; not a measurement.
{"formula": "AgTe2", "space_group": "Pnnm", "property": "Bader charges", "method": {"name": "r²SCAN+rVV10, with Bader's analysis of the density", "program": "our DFT code", "known_error": "In our tests on over 100 crystals, our DFT code's and VASP's mean charges of an element differed by 0.01 e in the median, and by about 0.3 e at most, in perchlorates, where our DFT code's match a calculation with all the electrons."}, "notes": ["A Bader charge is not an oxidation state: in a salt it's usually smaller, and in an alloy it also counts how the atoms share the space.", "Our own script averages the atoms' charges, and gives any maximum of the density on a bond between two like atoms of a non-metal or metalloid to those atoms.", "Electrons between the atoms, as in an electride, count as an atom's unless the density has a maximum there.", "The values leave out spin–orbit coupling."], "structure": {"cell": {"a": 5.741, "b": 7.084, "c": 4.24}, "sites": [["Ag", "2a", 0, 0, 0], ["Te", "4g", 0.1857, 0.3819, 0]], "relaxed_in": "r²SCAN+rVV10", "starting_structure": "a calculated one from the Alexandria database"}, "values": {"mean_charges_e": {"Ag": 0.18, "Te": -0.09}, "mean_basin_volumes_Å3": {"Ag": 19.9, "Te": 33.2}}, "ground_state": {"method": "r²SCAN+rVV10", "program": "our DFT code", "energy_above_hull_meV_per_atom": 12, "magnetic_order": "none"}, "run_times": {"this_property": ["Our DFT code, r²SCAN+rVV10 single point with Bader charges (6 atoms, 480 k-points): 24 s on 4 vCPUs (AMD EPYC)."]}}